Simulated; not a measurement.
{"formula": "LaTaAsO", "space_group": "P4/nmm", "property": "orbital make-up of the electronic states", "method": {"name": "r²SCAN, with Löwdin's projections of the states", "program": "our DFT code", "known_error": "In our tests on 61 crystals, our DFT code and VASP agreed within 0.05 eV on a centre and 1 point on a share nine times in ten, but another choice of orbitals often changes a share by 10 to 60% of itself, and typically moves a centre by 0.1 eV, or by 0.3 for an early metal's d and 0.7 for a metal's p."}, "notes": ["Our DFT code projects the states on free atoms' orbitals, made orthogonal by Löwdin's method, and our own script averages over energy, so counts and shares are approximate.", "A shell's centre is the mean energy of the middle 80% of its filled states, over all its element's atoms, and its marks are the means around their 10% and 90% points. Its count includes its share of the bonds, so a formally empty shell has one too.", "What a shell has below the lowest energy that is counted, as in the 2s bands of N, O and F, is left out, so its count can be short.", "Energies are from the Fermi level, and states are counted down to −12 eV, or −17 for As 4s. A shell may have gaps between its marks, so its centre is a mean and needn't be a level. Weight in a distant band can pull a mark far out, and the centre too.", "Densities of states are of both spins, and are converged to about 5%, except beside narrow peaks and in dips. Those at the Fermi level are averaged over about 0.1 eV, so beside a steep edge they take in its tail.", "The rest of the states lies in shells that aren't named, such as most elements' outer s, or in no orbital, as between the atoms. Most metals' empty p shells aren't projected on, so their neighbours' counts and shares take in part of that weight.", "The d shell of La is wide enough to take in part of the neighbours' states, so its weight in the filled states and at the Fermi level can be too high.", "The f shell of La is empty in the free atom, so its count is mixed in from other states, and its weight in the filled states and at the Fermi level depends much on the projection.", "These states are calculated without spin–orbit coupling, which would split Ta 5d."], "caution": "The crystal's structure or ground state is in some doubt; see the notes after the results.", "structure": {"origin_choice": 2, "cell": {"a": 4.038, "c": 9.558}, "sites": [["La", "2c", 0.25, 0.25, 0.3702], ["Ta", "2a", 0.75, 0.25, 0], ["As", "2c", 0.25, 0.25, 0.8164], ["O", "2b", 0.75, 0.25, 0.5]], "relaxed_in": "r²SCAN", "starting_structure": "a calculated one from the Open Quantum Materials Database"}, "values": {"filled_shells": {"La 5d": {"electrons_per_atom": 1.4, "centre_eV": -3.84, "lower_mark_eV": -6.1, "upper_mark_eV": -1.5}, "La 4f": {"electrons_per_atom": 0.2, "centre_eV": -2.97, "lower_mark_eV": -4.3, "upper_mark_eV": -0.7}, "Ta 5d": {"electrons_per_atom": 4.0, "centre_eV": -2.01, "lower_mark_eV": -5.7, "upper_mark_eV": -0.3}, "As 4s": {"electrons_per_atom": 1.6, "centre_eV": -11.13, "lower_mark_eV": -11.7, "upper_mark_eV": -7.8}, "As 4p": {"electrons_per_atom": 3.7, "centre_eV": -3.13, "lower_mark_eV": -4.8, "upper_mark_eV": -1.3}, "O 2p": {"electrons_per_atom": 4.7, "centre_eV": -3.63, "lower_mark_eV": -4.5, "upper_mark_eV": -2.6}}, "states_at_the_fermi_level_per_eV_per_atom": 0.43, "mean_states_per_eV_per_atom_in_ranges_from_the_fermi_level": {"−1.5 to 0 eV": 0.46, "−0.3 to 0 eV": 0.47, "0 to 0.3 eV": 0.28, "0 to 1.5 eV": 0.15}, "shares_at_the_fermi_level_percent": {"Ta 5d": 67, "As 4p": 18, "La 5d": 5, "O 2p": 3, "La 4f": 2, "As 4s": 1, "the rest": 4}, "states_at_the_fermi_level_per_eV_per_atom_of_its_element": {"La 5d": 0.088, "La 4f": 0.037, "Ta 5d": 1.16, "As 4s": 0.021, "As 4p": 0.3, "O 2p": 0.051}}, "ground_state": {"method": "r²SCAN", "program": "our DFT code", "energy_above_hull_meV_per_atom": 52, "magnetic_order": "ferromagnetic", "kind_of_order_is_decided_in_this_method": false}, "notes_on_the_results": {"notes": ["Within 1.5 eV of the Fermi level the density of states, per eV and atom and averaged over about 0.1 eV, is highest (0.60) at −0.95 eV. It stays above half of that from −1.28 to +0.03 eV. Within 1.5 eV of the Fermi level it is lowest (0.081) at +0.55 eV.", "The remaining notes are on the crystal's structure and ground state.", "The magnetic order is undecided, since the lowest states are too close to rank with confidence. DFT often gives a metal weak moments that the real one lacks, so this one's may not be real."]}, "run_times": {"this_property": ["Our DFT code, r²SCAN single point with density of states, 3 runs (8 atoms, 1,792-point k-mesh for the density of states, spin-polarised): from 40 s (1,014 k-points) to 50 s (324 k-points) on 16 vCPUs (AMD EPYC), summing to 2.2 min."]}}